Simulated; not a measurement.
{"formula": "Sc2Rh2GaAl3", "space_group": "Cm", "property": "electric field gradients and quadrupole couplings", "method": {"name": "r²SCAN", "program": "dft", "known_error": "In our tests on 74 crystals, 83 quadrupole couplings of various elements lay typically 10% from the measured ones, and within 25% four times in five, though small ones can be far off."}, "notes": ["The gradients are for atoms at rest. Vzz is the tensor's principal value of largest size. A coupling is the size of eQVzz/h, for the isotope's tabulated quadrupole moment Q (Stone, IAEA, INDC(NDS)-0833, 2021). A site's number counts its element's sites in the structure's order."], "caution": "Some of these results are doubtful; see the notes after them.", "values": {"sites": {"Sc1": {"Vzz_1e21_V_per_m2": -4.18, "asymmetry": 0.64, "isotope": "45Sc", "quadrupole_coupling_size_MHz": 22.2, "highest_NQR_line_MHz": 4.56}, "Sc2": {"Vzz_1e21_V_per_m2": -3.68, "asymmetry": 0.91, "isotope": "45Sc", "quadrupole_coupling_size_MHz": 19.6, "highest_NQR_line_MHz": 3.82}, "Rh1": {"Vzz_1e21_V_per_m2": -4.07, "asymmetry": 0.63}, "Rh2": {"Vzz_1e21_V_per_m2": -4.27, "asymmetry": 0.43}, "Ga": {"Vzz_1e21_V_per_m2": 4.32, "asymmetry": 0.04, "isotope": "69Ga", "quadrupole_coupling_size_MHz": 17.9, "highest_NQR_line_MHz": 8.94}, "Al1": {"Vzz_1e21_V_per_m2": 1.65, "asymmetry": 0.01, "Vzz_axis": "along a", "isotope": "27Al", "quadrupole_coupling_size_MHz": 5.86, "highest_NQR_line_MHz": 1.76}, "Al2": {"Vzz_1e21_V_per_m2": 1.79, "asymmetry": 0.49, "Vzz_axis": "along a", "isotope": "27Al", "quadrupole_coupling_size_MHz": 6.36, "highest_NQR_line_MHz": 1.83}, "Al3": {"Vzz_1e21_V_per_m2": 2.04, "asymmetry": 0.26, "Vzz_axis": "along a", "isotope": "27Al", "quadrupole_coupling_size_MHz": 7.23, "highest_NQR_line_MHz": 2.14}}}, "structure": {"cell": {"a": 9.492, "b": 4.145, "c": 6.86, "beta": 90.31}, "sites": [["Sc", "2a", 0, 0, 0], ["Sc", "2a", 0.142, 0, 0.5053], ["Rh", "2a", 0.2777, 0, 0.0007], ["Rh", "2a", 0.8602, 0, 0.5033], ["Ga", "2a", 0.4351, 0, 0.7025], ["Al", "2a", 0.4241, 0, 0.3074], ["Al", "2a", 0.7148, 0, 0.2008], ["Al", "2a", 0.7139, 0, 0.8061]], "relaxed_in": "r²SCAN", "starting_structure": "a calculated one from the Open Quantum Materials Database"}, "ground_state": {"method": "r²SCAN", "program": "dft", "energy_above_hull_meV_per_atom": 74, "magnetic_order": "none"}, "notes_on_the_results": {"notes": ["By Löwdin's projections, Al1's p orbital along the axis of Vzz holds 0.75 electrons, and the two across it 0.80 each on average; Al2's p orbital along the axis of Vzz holds 0.76 electrons, and the two across it 0.81 each on average; Al3's p orbital along the axis of Vzz holds 0.72 electrons, and the two across it 0.80 each on average. These counts move charge from anions to cations, so they compare only between sites with like neighbours, and to about 0.03 electron. In our tests an imbalance of under 0.2 electron followed the gradient poorly.", "At Sc1, Sc2, Rh1, Rh2 and Ga, a coarser mesh of k-points may change the gradient by up to a quarter, or by 0.04 × 10²¹ V/m² where it is small.", "Where the asymmetry is near 1, Vzz's sign and axis say little."]}, "run_times": {"this_property": ["r²SCAN single point with electric field gradients, 2 runs (8 atoms): 24 s (1,350 k-points) and 52 s (2,916 k-points) on 16 vCPUs (AMD EPYC).", "r²SCAN single point (8 atoms, 720 k-points): 17 s on 16 vCPUs (AMD EPYC).", "Together these used 25 vCPU-minutes."]}}